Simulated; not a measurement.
{"formula": "LiSr4Ag3", "space_group": "Pmm2", "property": "relaxed structure and formation energy", "method": {"name": "r²SCAN", "program": "dft", "known_error": "On alloys and other crystals with few anions or none in our tests, it missed measured formation enthalpies by 0.05 eV per atom and volumes by 1.5% on average. Its competing phases and elements may have used any of our builds. Put on one zero, their energies agreed within 0.13 meV per atom in nine of ten, but about one magnetic run in fifty ended in another state."}, "notes": ["A learned potential took the relaxation's first steps, and DFT finished it. No distortion of lower symmetry was looked for, except any that an order of spins or orbitals brings, so the crystal may be unstable against one.", "The hull is built from a list of measured and predicted phases of these elements, in the same method. Most of those were relaxed by a learned potential and then loosely by DFT, which in a few left the potential's cell as it was.", "In our tests the cohesive energies of 22 transition metals missed by 0.4 eV per atom on average, and a compound carries its elements' errors in proportion.", "The states at the Fermi level are averaged over about 0.1 eV.", "A label such as Sr1 counts that element's sites, in the structure's order.", "The formation energy is relative to bcc Li, fcc Sr (ferromagnetic in r²SCAN, unlike the real metal; the moments lower that metal by about 8 meV per Sr atom) and fcc Ag.", "Our list of phases has no other structure of this formula, so none was compared."], "values": {"formation_energy_eV_per_atom": -0.213, "energy_above_hull_meV_per_atom": 9, "cohesive_energy_eV_per_atom": 2.38, "band_gap_eV": 0.0, "states_at_fermi_level_per_eV_per_atom": 0.63, "unenhanced_sommerfeld_coefficient_mJ_per_K2_per_mol_of_atoms": 1.48, "density_g_per_cm3": 4.3, "volume_Å3_per_atom": 32.9, "magnetic_order": "none", "dimensions_of_bonding": 3, "is_polar": true, "nearest_neighbours_Å": {"Li–Ag": 2.8, "Ag–Ag": 2.88, "Sr–Ag": 3.34, "Li–Sr": 3.37}, "neighbours": {"Li": "2 Ag at 2.80 Å (116° apart) and 7 Sr (2 at 3.37, 4 at 3.47 and 1 at 3.83 Å)", "Sr1": "6 Ag (2 at 3.34 and 4 at 3.39 Å), 1 Li at 3.83 Å and 6 Sr (2 at 4.07 and 4 at 4.28 Å)", "Sr2": "7 Ag (2 at 3.37, 4 at 3.40 and 1 at 3.57 Å) and 6 Sr (2 at 4.07 and 4 at 4.17 Å)", "Sr3": "2 Li at 3.37 Å, 5 Ag (1 at 3.41 and 4 at 3.44 Å) and 4 Sr at 4.17 Å", "Sr4": "3 Ag (2 at 3.43 and 1 at 3.55 Å), 4 Li at 3.47 Å and 6 Sr (4 at 4.28 and 2 at 4.30 Å)", "Ag1": "2 Li at 2.80 Å (116° apart) and 7 Sr (2 at 3.43, 4 at 3.44 and 1 at 3.57 Å)", "Ag2 and Ag3": "2 Ag at 2.88 Å (111° apart) and 7 Sr at 3.34 to 3.55 Å"}, "lowest_mixture_of_other_formulas": [{"formula": "SrAg", "space_group": "Pnma", "share_of_atoms": 0.583, "formation_energy_eV_per_atom": -0.289, "structure_is_from": "the Materials Project"}, {"formula": "LiSr5Ag2", "space_group": "I4/mcm", "share_of_atoms": 0.333, "formation_energy_eV_per_atom": -0.16, "structure_is_from": "Alexandria"}, {"formula": "Li", "share_of_atoms": 0.083}], "energy_above_that_mixture_meV_per_atom": 9}, "structure": {"cell": {"a": 4.545, "b": 4.758, "c": 12.17}, "sites": [["Li", "1a", 0, 0, 0], ["Sr", "1a", 0, 0, 0.3144], ["Sr", "1b", 0, 0.5, 0.5858], ["Sr", "1c", 0.5, 0, 0.7957], ["Sr", "1d", 0.5, 0.5, 0.0901], ["Ag", "1b", 0, 0.5, 0.879], ["Ag", "1c", 0.5, 0, 0.5153], ["Ag", "1d", 0.5, 0.5, 0.3815]], "relaxed_in": "r²SCAN", "before_relaxation": {"source": "a calculated one from the Alexandria database", "space_group": "Pmm2", "cell": {"a": 4.583, "b": 4.73, "c": 12.237}, "sites": [["Li", "1a", 0, 0, 0], ["Sr", "1a", 0, 0, 0.3107], ["Sr", "1b", 0, 0.5, 0.5839], ["Sr", "1c", 0.5, 0, 0.7953], ["Sr", "1d", 0.5, 0.5, 0.0885], ["Ag", "1b", 0, 0.5, 0.878], ["Ag", "1c", 0.5, 0, 0.5161], ["Ag", "1d", 0.5, 0.5, 0.3746]]}}, "notes_on_the_results": {"notes": ["The relaxed crystal is itself among the listed phases, one from Alexandria.", "No lower state came from starting with parallel or opposed spins."]}, "run_times": {"relaxation_and_ground_state": ["The learned potential PET-MAD, first guess at the structure, which DFT may not use (8 atoms): 14 s on 4 vCPUs (Intel Xeon).", "r²SCAN single point, 12 runs (8 atoms): from 32 s (120 k-points, light settings) to 95 s (40 k-points, spin-polarised) on 4 vCPUs (Intel Xeon), summing to 11 min.", "r²SCAN relaxation (8 atoms, 168 k-points, 4 steps): 18 s on 16 vCPUs (Intel Xeon).", "r²SCAN single point with band energies (8 atoms, 160 k-points, bands at 177 k-points): 8 s on 16 vCPUs (AMD EPYC).", "Together these used 54 vCPU-minutes."]}}